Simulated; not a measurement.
{"formula": "Zr8C3N2", "space_group": "C2/m", "property": "optical response and colour of a metal", "method": {"name": "r²SCAN", "program": "dft", "known_error": "In our tests on 21 metals, its reflectance near 633 nm missed the measured one by 4 percentage points in the median, but by 19 to 28 in copper, TiN and AuAl₂, and in an earlier test by 38 in VN."}, "notes": ["The spectrum is that of independent particles, without local fields or spin–orbit coupling. The free electrons' damping isn't calculated, but taken as 0.1 eV. The transitions between bands are smeared by 0.1 eV, and their lifetimes, which would smooth peaks and dips, are left out.", "A reflectance is a flat surface's at normal incidence, and the colour is that of its mirror reflection in daylight. They and ε are means over polarisations. The film is free-standing and has that mean ε, and the sunlight is AM1.5G. The sphere is far smaller than the wavelength, and a value for a range is a mean over photon energy.", "The lowest plasmon is taken as the first energy at which ε₁ rises through zero with an ε₂ under 2, or under 5 if that zero is sharp. The strongest peak of energy loss can lie far higher. Over 8 eV ε₁ often grazes zero, so the plasmon can be many eV wide, and another zero could have counted. Its energy hasn't been tested against measurement."], "values": {"unscreened_plasma_energy_of_free_electrons_eV": 2.83, "least_unscreened_plasma_energy_over_polarisations_eV": 2.02, "polarisation_of_plasmon_and_onset": "in the direction in which the crystal conducts best", "lowest_plasmon_eV": 16.78, "interband_onset_eV": null, "reflectance_percent": {"450 nm": 40, "550 nm": 49, "633 nm": 53, "650 nm": 53}, "permittivity_at_633_nm": {"ε1": -0.87, "ε2": 18}, "interband_ε2": {"0.5 eV": 40, "0.75 eV": 32, "1 eV": 28, "1.25 eV": 23, "1.5 eV": 23, "2 eV": 17, "3 eV": 11, "5 eV": 7.5}, "plasmonic_quality_−ε1/ε2_at_633_nm": 0.05, "colour_CIELAB": {"L*": 75, "a*": 1, "b*": 9, "C*": 9}, "sunlight_absorbed_by_an_opaque_piece_percent": 48, "daylight_through_a_10_nm_film_percent": 31, "width_of_hyperbolic_range_eV": 0.0, "absorption_of_a_small_sphere_in_water_um2_per_um3": {"400 to 700 nm": 18, "700 to 1350 nm": 5.6}, "mean_interband_ε2_from_800_to_2500_nm": 28}, "structure": {"cell": {"a": 11.428, "b": 6.597, "c": 5.742, "beta": 109.82}, "sites": [["Zr", "4i", 0.1203, 0, 0.7411], ["Zr", "4i", 0.3761, 0, 0.2734], ["Zr", "8j", 0.1249, 0.2419, 0.2638], ["C", "2a", 0, 0, 0], ["C", "4h", 0, 0.2507, 0.5], ["N", "4i", 0.2501, 0, 0.5012]], "relaxed_in": "r²SCAN", "starting_structure": "a calculated one from the Alexandria database"}, "ground_state": {"method": "r²SCAN", "program": "dft", "energy_above_hull_meV_per_atom": 27, "magnetic_order": "none"}, "notes_on_the_results": {"notes": ["The free electrons' plasma energy is 2.83 eV (3.4 at 4° from a, 2.9 along b and 2.0 nearly perpendicular to the ab plane). The plasmon is given for light polarised in the direction in which the crystal conducts best. That polarisation's ε₁ first rises through zero at 1.27 eV, but with an ε₂ of 20 that is too damped to count as a plasmon. The lowest zero that is sharp, or has little loss, is the plasmon at 16.78 eV.", "For light polarised in the direction in which the crystal conducts best, the ε₂ of the transitions between bands is already over 1 at 0.3 eV, the lowest energy that is looked at, so no onset is given. A clear window, in which it stays under 1 just above the plasmon, is looked for only where the plasmon lies under 5 eV.", "At 633 nm, by axis, ε is −2.2 + 18i along b, −0.56 + 18i at 27° from a and 0.12 + 19i at 47° from c. Depending on the polarisation, the reflectance runs from 52 to 54%, a contrast of 2 points.", "The absorption of a small sphere of it in water has no strong, clear peak between 0.5 and 5 eV, but rises to 42 μm² per μm³ by 5 eV. The sphere's plasmon needs ε₁ near −3.5 and a small ε₂.", "From 0.36 eV to 1.27 eV, ε₁ is negative for one polarisation and positive for another, and that is the widest of several such stretches. But to count as hyperbolic it has to be larger in size than ε₂ in both, and no such range is 0.05 eV wide. Within that stretch it comes nearest at 0.52 eV, where ε is −29 + 48i at 6° from a and 18 + 43i nearly perpendicular to the ab plane."]}, "run_times": {"this_property": ["r²SCAN single point with independent-particle optics (13 atoms, 320 k-points, 102 empty bands): 35 min on 16 vCPUs (AMD EPYC)."]}}